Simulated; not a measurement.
{"formula": "TiFeCo2", "space_group": "P4/mmm", "property": "band gap", "method": {"name": "HSE06, without phonons or spin–orbit coupling", "program": "dft", "known_error": "In our tests HSE06 closed several narrow gaps, of up to 0.3 eV, and an optical one of 0.75 eV. A zero can also be false where the real crystal has a lower symmetry."}, "notes": ["The remaining notes are on the crystal's structure and ground state.", "r²SCAN puts the magnetic metals Cr, Fe and Co too low in energy beside many of their compounds, so one that has been made can seem unstable, most of all where that element is among its competing phases.", "r²SCAN can give a metal moments that are too large, or that the real one lacks, and can choose the wrong order."], "caution": "The crystal's structure or ground state is in some doubt; see the notes after the results.", "values": {"band_gap_eV": 0.0}, "structure": {"cell": {"a": 4.11, "c": 2.914}, "sites": [["Ti", "1a", 0, 0, 0], ["Fe", "1c", 0.5, 0.5, 0], ["Co", "2e", 0, 0.5, 0.5]], "relaxed_in": "r²SCAN", "starting_structure": "a calculated one from the Alexandria database"}, "ground_state": {"method": "r²SCAN", "program": "dft", "energy_above_hull_meV_per_atom": 57, "band_gap_eV": 0.0, "magnetic_order": "ferromagnetic"}, "notes_on_the_results": {"notes": ["Neither spin has a gap at the Fermi level in HSE06.", "The remaining notes are on the crystal's structure and ground state.", "The crystal's relaxation moved far from the starting structure.", "Another structure of this formula, one built by analogy with a form of TiMnCo₂, in space group Fm-3m, lies 51 meV per atom below the crystal."]}, "run_times": {"this_property": ["HSE06 single point with band energies (4 atoms, 441 k-points, bands at 9 k-points, spin-polarised): 19 s on 16 vCPUs (Intel Xeon).", "HSE06 single point, with its SCF unconverged, 2 runs (4 atoms, 441 k-points, spin-polarised): 49 to 51 s each on 16 vCPUs (Intel Xeon).", "Together these used 32 vCPU-minutes."]}}